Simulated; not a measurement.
{"conductor": "HfSi2 (C49)", "space_group": "Cmcm (63)", "shape": "a free-standing (001) film", "atoms_in_the_bare_cut's_repeat": "Hf4Si8", "nominal_thickness_nm_at_r²SCAN's_lattice": 0.73, "series": ["The (001) films of HfSi2 (C49)", "Conductors' bare films of about 0.7 nm in thickness"], "about": "The ballistic conductance counts the channels that are open along the current, with the atoms at rest. It's the most that this perfect periodic structure could pass, with ideal contacts, and isn't a resistivity: a real line conducts far less once it's longer than a mean free path, and roughness can scatter its surface's states most.", "method": "Plane-wave PAW DFT in VASP, in r²SCAN, PBEsol, RPBE and PBEsol+SOC, at 450 eV, with the datasets Si and Hf_pv, about 15 Å of vacuum and no dipole correction. The structure is r²SCAN's, and in PBEsol and RPBE it's scaled evenly to that method's own bulk volume, without being relaxed again. PBEsol+SOC adds spin–orbit coupling to PBEsol's converged potential, without further self-consistency. The self-consistent run, which gives the work function, has a Gaussian smearing of 0.06 eV, and k-points that span 60 Å or more. In its fixed potential we took the bands and their slopes at 792 k-points in r²SCAN, on a mesh that is 3 times as fine near the Fermi level. Our own script then continued each level linearly across its cell of that mesh, found the chemical potential at 300 K, and averaged the number of open channels over the electrons' energies. The bulk's values are calculated likewise, along the same direction. The nominal thickness is that of a layer that holds the conductor's atoms at the bulk's mean volume for an atom. The excess energy is at 0 K, over as much of the bulk crystal as its atoms make. 1 fΩ m² is 10⁻¹⁵ Ω m², and one quantum is 77.5 µS.", "structure_found_by": "It's a flat cut through the crystal. It keeps r²SCAN's bulk lattice along its plane, in the shortest repeat. PBEsol relaxed all its atoms, both as cut and from a shaken start with no symmetry. The shaken one ended no lower, to within 5 meV, so r²SCAN then relaxed the other. Longer repeats and other packings weren't searched, so it needn't be the lowest form, and a real film might reconstruct or break up. r²SCAN's relaxation has 0.1 eV of smearing, and k-points that span 40 Å or more. With those it also tried a start with parallel moments and one with mixed signs. No moment of 0.1 μB stayed that lowers the cell by 3 meV, so the final runs start with no spin.", "tests": "Our sums gave free electrons' exact conductance within 1% in one, two and three dimensions, but they can miscount at a node or a small gap, usually upwards, unless the mesh there is very fine. Several metals' bulk conductances are within about 1% of those that a second code, our DFT code, gave by another method, and CoSi's and CuAl2's within 3%. A finer mesh moved most tested bulks' by at most about 1%. In seven films, of Cu, Ru, Mo, NiAl, MoP, CoSi and NbAs, a cutoff of 600 eV, 5 Å more vacuum, denser k-points or a finer mesh for the bands moved r²SCAN's conductance by at most 1.1%, its excess energy by 0.4% and its work function by 0.03 eV (0.7%). ", "lab_check": "The conductance hasn't been checked against measurements. The work functions missed our check, on 24 clean faces of ten elements, in films of 1.5 nm or more, against Derry, Kern and Worth's recommended values (as arXiv:1902.07811 quotes them). On average r²SCAN's were 0.28 eV (5.9%) off, PBEsol's 0.20 eV (4.2%) and RPBE's 0.41 eV (8.7%), mostly too low, where our mark was 5%. Their changes between faces were 38 to 43% off, against a mark of 35%, though about 89% had the right sign.", "results": {"r²SCAN": {"ballistic_conductance_along": {"[100]": {"in_quanta_of_2e2_over_h_per_nm_of_width": 3.9, "per_area_of_the_cross_section_per_fOhm_m2": 0.415, "the_bulk's_per_fOhm_m2": 0.365, "over_the_bulk's": 1.14, "quanta_with_the_chemical_potential_shifted_by_eV": {"-0.2": 4.73, "-0.1": 3.93, "+0.1": 3.59, "+0.2": 3.57}, "conductivity_over_the_bulk's_if_all_states_had_one_lifetime": 0.821}, "[1-10]": {"in_quanta_of_2e2_over_h_per_nm_of_width": 4.77, "per_area_of_the_cross_section_per_fOhm_m2": 0.508, "the_bulk's_per_fOhm_m2": 0.243, "over_the_bulk's": 2.09, "quanta_with_the_chemical_potential_shifted_by_eV": {"-0.2": 4.79, "-0.1": 5.05, "+0.1": 4.3, "+0.2": 3.97}, "conductivity_over_the_bulk's_if_all_states_had_one_lifetime": 2.72}}, "density_of_states_at_the_chemical_potential_per_eV_and_atom_of_the_conductor": 0.342, "the_bulk's_density_of_states": 0.216, "work_function_eV": 4.41, "excess_energy_eV_per_atom": 0.439, "excess_energy_per_nominal_surface_J_m2": 1.58}, "PBEsol": {"lengths_scaled_by": 0.9942, "ballistic_conductance_along": {"[100]": {"in_quanta_of_2e2_over_h_per_nm_of_width": 4.07, "per_area_of_the_cross_section_per_fOhm_m2": 0.436, "the_bulk's_per_fOhm_m2": 0.375, "over_the_bulk's": 1.16, "quanta_with_the_chemical_potential_shifted_by_eV": {"-0.2": 4.75, "-0.1": 3.99, "+0.1": 3.76, "+0.2": 3.83}, "conductivity_over_the_bulk's_if_all_states_had_one_lifetime": 0.869}, "[1-10]": {"in_quanta_of_2e2_over_h_per_nm_of_width": 4.81, "per_area_of_the_cross_section_per_fOhm_m2": 0.515, "the_bulk's_per_fOhm_m2": 0.259, "over_the_bulk's": 1.99, "quanta_with_the_chemical_potential_shifted_by_eV": {"-0.2": 4.64, "-0.1": 4.95, "+0.1": 4.38, "+0.2": 4.02}, "conductivity_over_the_bulk's_if_all_states_had_one_lifetime": 2.46}}, "density_of_states_at_the_chemical_potential_per_eV_and_atom_of_the_conductor": 0.357, "the_bulk's_density_of_states": 0.227, "work_function_eV": 4.41, "excess_energy_eV_per_atom": 0.479, "excess_energy_per_nominal_surface_J_m2": 1.75}, "RPBE": {"lengths_scaled_by": 1.0101, "ballistic_conductance_along": {"[100]": {"in_quanta_of_2e2_over_h_per_nm_of_width": 3.89, "per_area_of_the_cross_section_per_fOhm_m2": 0.41, "the_bulk's_per_fOhm_m2": 0.379, "over_the_bulk's": 1.08, "quanta_with_the_chemical_potential_shifted_by_eV": {"-0.2": 4.74, "-0.1": 4.01, "+0.1": 3.73, "+0.2": 3.71}, "conductivity_over_the_bulk's_if_all_states_had_one_lifetime": 0.785}, "[1-10]": {"in_quanta_of_2e2_over_h_per_nm_of_width": 4.72, "per_area_of_the_cross_section_per_fOhm_m2": 0.498, "the_bulk's_per_fOhm_m2": 0.25, "over_the_bulk's": 1.99, "quanta_with_the_chemical_potential_shifted_by_eV": {"-0.2": 4.64, "-0.1": 4.97, "+0.1": 4.34, "+0.2": 3.98}, "conductivity_over_the_bulk's_if_all_states_had_one_lifetime": 2.57}}, "density_of_states_at_the_chemical_potential_per_eV_and_atom_of_the_conductor": 0.376, "the_bulk's_density_of_states": 0.244, "work_function_eV": 4.22, "excess_energy_eV_per_atom": 0.38, "excess_energy_per_nominal_surface_J_m2": 1.34}, "PBEsol+SOC": {"lengths_scaled_by": 0.9942, "ballistic_conductance_along": {"[100]": {"in_quanta_of_2e2_over_h_per_nm_of_width": 4.06, "per_area_of_the_cross_section_per_fOhm_m2": 0.434, "the_bulk's_per_fOhm_m2": 0.369, "over_the_bulk's": 1.18, "quanta_with_the_chemical_potential_shifted_by_eV": {"-0.2": 4.68, "-0.1": 3.91, "+0.1": 3.72, "+0.2": 3.78}, "conductivity_over_the_bulk's_if_all_states_had_one_lifetime": 0.902}, "[1-10]": {"in_quanta_of_2e2_over_h_per_nm_of_width": 4.77, "per_area_of_the_cross_section_per_fOhm_m2": 0.511, "the_bulk's_per_fOhm_m2": 0.253, "over_the_bulk's": 2.02, "quanta_with_the_chemical_potential_shifted_by_eV": {"-0.2": 4.54, "-0.1": 4.83, "+0.1": 4.35, "+0.2": 3.97}, "conductivity_over_the_bulk's_if_all_states_had_one_lifetime": 2.52}}, "density_of_states_at_the_chemical_potential_per_eV_and_atom_of_the_conductor": 0.36, "the_bulk's_density_of_states": 0.231}}, "agreement_on_the_conductance_per_area": {"[100]": {"range_across_methods_as_percent_of_their_mean": 6, "it_is": "above the bulk's in every method"}, "[1-10]": {"range_across_methods_as_percent_of_their_mean": 3, "it_is": "above the bulk's in every method"}}, "inside_the_film": {"about": "In r²SCAN. The shares of the conductance along [100] weigh each state by its projections on the atoms' spheres, which favour d orbitals.", "layers": 4, "spacings_of_the_top_layers_in_the_bulk_and_here_A": [[1.819, 1.761], [1.819, 1.899], [1.819, 1.761]], "percent_of_the_conductance_by_layer_from_the_top": [["HfSi2", 27.7], ["HfSi2", 22.3], ["HfSi2", 22.3], ["HfSi2", 27.7]]}, "structure_in_r²SCAN": {"repeat_A": [[3.6583, 0.0, 0.0], [1.8291, 7.2929, 0.0]], "currents'_directions": {"[100]": [1.0, 0.0, 0.0], "[1-10]": [0.243, -0.97, 0.0]}, "atoms_A": [["Si", 5.487, 0.501, 7.391], ["Si", 5.487, -3.587, 7.617], ["Hf", 3.658, -1.498, 7.609], ["Si", 5.487, -0.791, 9.378], ["Si", 3.658, -3.631, 9.277], ["Hf", 1.829, -5.808, 9.246], ["Si", 5.487, 0.791, 11.122], ["Si", 5.487, -3.662, 11.223], ["Hf", 3.658, -1.485, 11.254], ["Si", 5.487, -0.501, 13.109], ["Si", 3.658, -3.706, 12.883], ["Hf", 1.829, -5.795, 12.891]]}, "run_times": ["r²SCAN relaxation of a bulk crystal, in VASP, 2 runs (6 atoms): 126 to 372 s each on 16 vCPUs (AMD EPYC, Intel Xeon).", "r²SCAN bands of a bulk crystal, in VASP (6 atoms): 3,902 s on 32 vCPUs (Intel Xeon).", "PBEsol relaxation of a bulk crystal, in VASP, 2 runs (6 atoms): 68 to 197 s each on 16 vCPUs (Intel Xeon).", "PBEsol bands of a bulk crystal, in VASP (6 atoms): 1,772 s on 32 vCPUs (Intel Xeon).", "RPBE relaxation of a bulk crystal, in VASP, 2 runs (6 atoms): 61 to 312 s each on 16 vCPUs (AMD EPYC).", "RPBE bands of a bulk crystal, in VASP (6 atoms): 1,816 s on 32 vCPUs (AMD EPYC).", "PBEsol bands with spin–orbit coupling of a bulk crystal, in VASP (6 atoms): 18,335 s on 32 vCPUs (AMD EPYC).", "PBEsol relaxation of a film, in VASP, 2 runs (12 atoms): 432 to 927 s each on 16 vCPUs (AMD EPYC, Intel Xeon).", "r²SCAN relaxation of a film, in VASP (12 atoms): 761 s on 16 vCPUs (AMD EPYC).", "r²SCAN single point of a film, in VASP, 2 runs (12 atoms): 531 to 581 s each on 16 vCPUs (AMD EPYC).", "r²SCAN bands of a film, in VASP (12 atoms): 6,368 s on 16 vCPUs (AMD EPYC).", "r²SCAN single point of a bulk crystal, in VASP (6 atoms): 799 s on 16 vCPUs (Intel Xeon).", "PBEsol bands of a film, in VASP (12 atoms): 3,577 s on 16 vCPUs (AMD EPYC).", "PBEsol single point of a bulk crystal, in VASP (6 atoms): 436 s on 16 vCPUs (AMD EPYC).", "RPBE bands of a film, in VASP (12 atoms): 3,235 s on 16 vCPUs (AMD EPYC).", "RPBE single point of a bulk crystal, in VASP (6 atoms): 396 s on 16 vCPUs (AMD EPYC).", "PBEsol bands with spin–orbit coupling of a film, in VASP (12 atoms): 12,490 s on 16 vCPUs (AMD EPYC)."]}